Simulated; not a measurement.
{"formula": "Ca4PrO(BO3)3", "space_group": "Cm", "property": "the electronic and static permittivities, Born charges and optical vibrations at Γ", "method": {"name": "the dielectric response, starting from the crystal as relaxed in revPBE+D3", "program": "our DFT code", "run_in": "revPBE+D3", "as_run": ["Our DFT code calculated the response to a field and the vibrations at Γ by perturbation theory in revPBE+D3, for the relaxed crystal."], "by_quantity": ["birefringence: revPBE+D3, of the electrons alone, at long wavelengths; in size", "refractive index: revPBE+D3, of the electrons alone, at long wavelengths"], "in_general": "Perturbation theory gives the electronic permittivity and, except in most magnets, the Born charges. Where it can't take the ground state's functional, another stands in. Harmonic vibrations give the ions' part. Against measurements, r²SCAN's electronic permittivity was typically 5% off (HSE06's 2%), at worst 31% high or 66% low, and the top frequency 3%. Across 120 crystals, r²SCAN's static permittivity was typically 4% off below 20, and 21% above. Our DFT code gives the electrons' response and force constants. A repeat uses VASP. Our own scripts take slopes where runs give only forces or Berry phases, impose symmetry and sum rules, find the modes, and apply Gonze and Lee's formulas.", "caveats": ["Our PAW files hold the 4f electrons of Pr in the core, as those of a trivalent ion, so its 4f moments and levels are left out unless a method treats that shell by name."]}, "notes": ["Our DFT code calculated the response to a field and the vibrations at Γ by perturbation theory in revPBE+D3, for the relaxed crystal."], "caution": "Some of these results are doubtful; see the notes after them.", "values": {"electronic_permittivity": 3.21, "static_permittivity": null, "refractive_index": 1.791, "birefringence": 0.04, "lowest_optical_vibration_at_Γ_in_cm⁻¹": -18, "highest_vibration_at_Γ_without_the_longitudinal_shift_in_cm⁻¹": 1313, "highest_vibration_at_Γ_with_the_longitudinal_shift_in_cm⁻¹": 1324}, "structure": {"cell": {"a": 8.151, "b": 16.056, "c": 3.615, "beta": 101.24}, "sites": [["Ca", "4b", 0, 0.1138, 0], ["Ca", "4b", 0.127, 0.3181, 0.3334], ["Pr", "2a", 0.3551, 0, 0.6642], ["B", "2a", 0.7395, 0, 0.3752], ["B", "4b", 0.3123, 0.1953, 0.757], ["O", "2a", 0.1743, 0, 0.0834], ["O", "2a", 0.5662, 0, 0.2728], ["O", "4b", 0.1576, 0.8302, 0.5577], ["O", "4b", 0.3248, 0.4249, 0.4258], ["O", "4b", 0.3253, 0.2698, 0.9512], ["O", "4b", 0.4539, 0.1462, 0.7581]], "relaxed_in": "revPBE+D3", "starting_structure": "a measured one from the Crystallography Open Database"}, "notes_on_the_results": {"notes": ["Electronic permittivity ε∞, with the ions held: 3.23 along b, and from 3.12 to 3.26 in the plane of a and c, with a mean of 3.21. Well below the gap and above the vibrations, the mean gives a refractive index of 1.791, and the birefringence is 0.040.", "Born charges in e, as means over directions, with their range over an element's sites: Ca +2.42 to +2.48, Pr +3.87, B +1.89 to +2.08, O −2.41 to −1.86.", "The static permittivity is too unsure to count as a result. A polar vibration, at 18i cm⁻¹, is too near zero to tell whether the crystal would distort, since for such a vibration a real frequency under 26 cm⁻¹ can't be told from an imaginary one. From the electrons and the real vibrations alone, the static permittivity would be 14.3 along b, and from 9.19 to 11.5 in the plane of a and c, with a mean of 11.7.", "Optical vibrations at Γ, without the longitudinal shift, run from 18i to 1313 cm⁻¹, and number 51. The lowest one's kinetic energy is 52% O, 24% Pr and 24% Ca, and the highest one's 70% B and 29% O. With the field that a long polar wave brings, the highest frequency in any direction is 1324 cm⁻¹.", "By site, the lowest vibration's kinetic energy is 24% Pr, 21% O3, 16% Ca2 and 15% O5."], "on_the_method": {"caveats": ["The static permittivity is too unsure to count as a result. A polar vibration, at 18i cm⁻¹, is too near zero to tell whether the crystal would distort, since for such a vibration a real frequency under 26 cm⁻¹ can't be told from an imaginary one."]}}, "run_times": {"this_calculation": ["Our DFT code, revPBE+D3 DFPT Γ-point phonons, permittivity and Born charges with their ground state (18 atoms, 48 k-points): 2.6 min on 16 vCPUs (AMD EPYC)."]}}